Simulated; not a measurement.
{"formula": "AgGaSe2", "space_group": "P-4m2", "property": "band gap", "method": {"name": "HSE06, without phonons or spin–orbit coupling, but for the values that name the coupling", "program": "dft", "known_error": "In our tests on 80 compounds of Cu or Ag, HSE06 missed the measured gap by 0.35 eV on average, and was usually too narrow."}, "structure": {"cell": {"a": 3.929, "c": 6.329}, "sites": [["Ag", "1a", 0, 0, 0], ["Ga", "1c", 0.5, 0.5, 0.5], ["Se", "2g", 0, 0.5, 0.2747]], "relaxed_in": "r²SCAN+rVV10", "starting_structure": "a calculated one from the Materials Project"}, "values": {"band_gap_eV": 0.95, "gap_type": "direct", "valence_top_at": "Γ", "conduction_bottom_at": "Γ", "least_direct_gap_eV": 0.95, "band_gap_with_spin_orbit_eV": 0.88}, "measured": ["Measured on AgGaSe2 (chalcopyrite, I-42d): band gap 1.8 eV (298 K, direct).", "Measured on AgGaSe2 (I-42d): band gap 1.83 eV (direct).", "Measured on AgGaSe2 (I-42d): band gap 1.83 eV."], "ground_state": {"method": "r²SCAN+rVV10", "program": "dft", "energy_above_hull_meV_per_atom": 35, "band_gap_eV": 0.36, "magnetic_order": "none"}, "notes_on_the_results": {"notes": ["The gap with spin–orbit coupling is HSE06's, less the 0.07 eV that the coupling takes from the gap in r²SCAN on this structure.", "The remaining notes are on the crystal's structure and ground state.", "The crystal lies 35 meV per atom above another structure of this formula, a measured one (COD 1509351) in space group I-42d."]}, "run_times": {"this_property": ["HSE06 single point with band energies (4 atoms, 245 k-points, bands at 3 k-points): 19 s on 16 vCPUs (AMD EPYC).", "HSE06 single point (4 atoms, 245 k-points): 17 s on 16 vCPUs (AMD EPYC).", "r²SCAN single point, 2 runs (4 atoms): 6 s (96 k-points) and 10 s (384 k-points) on 4 vCPUs (AMD EPYC).", "r²SCAN single point with band energies, 2 runs (4 atoms, 216 k-points): 6 s (bands at 3 k-points) and 12 s (bands at 144 k-points) on 4 vCPUs (AMD EPYC).", "r²SCAN+SOC single point with band energies (4 atoms, 150 k-points, with a search for the band edges over many further k-points): 11 s on 16 vCPUs (AMD EPYC).", "Together these used 15 vCPU-minutes.", "Of these, the runs added for a study of the band edges with spin–orbit coupling (methods run: r²SCAN, r²SCAN+SOC) used 5.2 vCPU-minutes.", "A calculation may also rest on runs that weren't added for it."]}}